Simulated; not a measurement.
{"formula": "CsRb3O2", "space_group": "Pn-3m", "property": "refractive index and optical absorption", "method": {"name": "r²SCAN+rVV10 by independent particles, moved to HSE06's gap, without excitons, local fields, phonons or spin–orbit coupling", "program": "dft", "known_error": "In our tests on 54 crystals with direct gaps over 1.2 eV, it missed the refractive index measured below the gap by 3% on average, while Abbe numbers were about a quarter too high, and absorption near the edge was often only half the measured."}, "notes": ["The onsets share the error of HSE06's gap. In our tests on 150 semiconductors to which it gave 1 to 4 eV, HSE06 missed the measured gap by 0.3 eV on average, and was up to about 1 eV too narrow in ionic ones.", "The remaining notes are on the crystal's structure and ground state.", "The gap in r²SCAN+rVV10 is typically 20 to 30% too narrow, by our tests."], "caution": "Some of these results are doubtful; see the notes after them.", "structure": {"origin_choice": 2, "cell": {"a": 6.806}, "sites": [["Cs", "2a", 0.25, 0.25, 0.25], ["Rb", "6d", 0.25, 0.75, 0.75], ["O", "4b", 0, 0, 0]], "relaxed_in": "r²SCAN+rVV10", "starting_structure": "a calculated one from the Alexandria database"}, "values": {"refractive_index_at_long_wavelengths": 1.85, "electronic_permittivity": 3.42, "refractive_index_at_589_nm": 1.93, "abbe_number": null, "onset_of_direct_absorption_at_1_per_μm_eV": 3.47, "onset_above_band_gap_eV": 0.79, "onset_of_direct_absorption_at_10_per_μm_eV": 3.75, "direct_absorption_at_589_nm_per_μm": 0, "efficiency_of_an_ideal_solar_cell_0.5_μm_thick_by_direct_absorption_percent": 1.1}, "ground_state": {"method": "r²SCAN+rVV10", "program": "dft", "energy_above_hull_meV_per_atom": 25, "magnetic_order": "none"}, "notes_on_the_results": {"notes": ["Every transition is moved up by 0.96 eV, which makes the least direct gap 2.67 eV, as in HSE06. That is also its band gap.", "The transition across r²SCAN+rVV10's least direct gap, at Γ, is forbidden or nearly so: its Kane energy 2|p|²/m is under 0.01 eV. The first transition at that point whose mean Kane energy is 1 eV or more lies 0.77 eV higher.", "Direct absorption that is under 1 per μm, but can still matter in a thick piece, begins at the least direct gap of 2.67 eV.", "Up to 10 eV, the mean ε₂, smoothed by 0.1 eV, has peaks of 6.6 at 4.3 eV and 3.1 at 7.0 eV.", "The index rises by 0.0761 from 656 to 486 nm, for an Abbe number of 12.3, which doesn't count, since the crystal absorbs at or near those wavelengths.", "Sunlight (AM1.5G) offers 4.3 mA/cm² above the band gap of 2.67 eV, of which a film 500 nm thick on a mirror, with no reflection at its front, absorbs 0.5. With only the radiative loss of a perfect absorber with that gap, a film's efficiency would be 1.1%."]}, "run_times": {"this_property": ["HSE06 single point (12 atoms, 32 k-points): 7 s on 16 vCPUs (Intel Xeon).", "r²SCAN+rVV10 single point with independent-particle optics (12 atoms, 54 k-points, 106 bands, k·p interpolation between the k-points): 39 s on 4 vCPUs (Intel Xeon).", "r²SCAN+rVV10 single point with independent-particle optics (12 atoms, 54 k-points, 1 k-point for the optics, 22 empty bands): 25 s on 4 vCPUs (Intel Xeon).", "Together these used 6.1 vCPU-minutes."]}}